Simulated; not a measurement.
{"material": "amorphous In₄₀Sn₃₁Si₂₉ oxide", "family": "amorphous oxide semiconductors", "design": {"base": "Sn", "second": "In", "second_percent": 40, "third": "Si", "third_percent": 29, "fourth": null, "fourth_percent": 0}, "nominal_atomic_percent": {"In": 14.29, "O": 64.29, "Si": 10.36, "Sn": 11.07}, "method": "One cell of this glass, which learned potentials quenched from the melt and DFT then relaxed. One cell's values scatter about the glass's. Springs kept the hot anions from pairing. So fast a quench leaves more disorder than a real glass has, and the composition may really crystallise or unmix. VASP then calculated the cells in r²SCAN+rVV10 at one k-point, without spin. A cell counts as relaxed if no force is over 0.15 eV/Å. A learned potential proposes how the ions follow a strain or a field, and directions in which it slides are pinned. That can leave one cell's modulus a fifth too high. The moduli are Voigt's averages, an upper bound. Neighbours are counted within 1.32 times the cation's usual distance to its three nearest anions, and their means are over the cations. The mean bond length averages each kind of bond's median. The formation energy is from the elements' crystals and molecules, whose runs had their own cutoff and k-meshes, with no correction. The electrons' responses are plain r²SCAN's. The spectrum is of independent electrons on a finer mesh, with the empty bands raised by HSE06's shift. Tauc's line is fitted where α is 30,000 to 200,000 per cm, and no gap is given where it ends well below the cells' lowest transitions. The index is at 633 nm, from ε∞ in a finite field, with that spectrum's dispersion.", "check_against_measurements": {"summary": "Against measurements on dense films and bulk glasses of oxides and oxynitrides, this method's mean error, and its root-mean-square error in a change, were: density 1% low and 5% (45 cases); Young's modulus 18% low and 21% (29 cases); index 1% high and 3% (34 cases); dielectric constant κ 3% low and 37% (76 cases); Tauc gap 13% low and 23% (31 cases, and 1 with no value). Over amorphous materials of all sorts, they were 1% high and 2% for 50 bond lengths, and 1% high and 13% for 53 coordination numbers. No formation energy or thermal conductivity was compared.", "properties": {"density": {"bar": "met", "least_change_taken_as_resolved": "12%"}, "Young's modulus": {"bar": "missed, with an error in a change of 21% (23% among films), against a bar of 11% and 64% for predicting no change", "least_change_taken_as_resolved": "26%"}, "refractive index": {"bar": "missed, with an error in a change of 4.1% among films, against a bar of 3.5% and 19% for predicting no change", "least_change_taken_as_resolved": "7%"}, "dielectric constant κ": {"bar": "missed, with an error in a change of 37% (45% among films), against a bar of 15% and 90% for predicting no change", "least_change_taken_as_resolved": "57%"}, "mean bond length": {"bar": "missed, with an error in a change of 2.7% among films, against a bar of 2% and 22% for predicting no change", "least_change_taken_as_resolved": "4%"}, "mean coordination number": {"bar": "missed, with an error in a change of 13% (15% among films), against a bar of 10% and 69% for predicting no change", "least_change_taken_as_resolved": "17%"}}}, "atoms_in_the_cell": {"In": 14, "O": 63, "Si": 10, "Sn": 11}, "density_g_per_cm3": 5.668, "youngs_modulus_gpa": 98.508, "mean_coordination": 5.4, "mean_bond_length_angstrom": 2.018, "formation_energy_ev_per_atom": -2.107, "bulk_modulus_gpa": 96.09, "shear_modulus_gpa": 37.057, "failures": [], "structure_from_the_learned_potential": {"cubic_cell_side_angstrom": 10.756, "positions_angstrom": {"In": [[7.893, 8.518, 0.682], [2.34, 10.559, 9.978], [0.98, 4.813, 2.154], [3.629, 9.467, 4.834], [7.551, 3.092, 10.139], [2.274, 8.017, 2.002], [5.009, 6.681, 2.628], [8.309, 5.362, 7.334], [0.726, 0.063, 6.849], [8.758, 5.545, 2.898], [5.744, 4.103, 5.277], [0.757, 3.096, 10.087], [5.743, 10.573, 9.582], [2.784, 5.282, 4.738]], "O": [[10.394, 6.869, 9.719], [9.508, 0.714, 7.413], [10.109, 3.773, 3.003], [1.661, 7.388, 8.146], [6.871, 7.865, 2.56], [3.238, 5.848, 6.859], [10.191, 6.542, 7.26], [6.181, 0.233, 2.201], [1.918, 10.727, 5.091], [0.548, 9.095, 3.129], [3.841, 9.15, 9.453], [0.533, 0.907, 10.678], [9.799, 3.678, 6.76], [0.823, 1.516, 2.734], [6.04, 8.76, 10.649], [4.541, 0.367, 5.591], [6.124, 8.326, 5.066], [2.882, 2.376, 9.65], [10.407, 4.704, 0.485], [4.73, 5.735, 4.475], [9.524, 2.422, 9.579], [8.62, 6.554, 0.907], [2.518, 6.067, 2.717], [3.855, 8.349, 6.658], [3.327, 5.164, 9.719], [8.416, 5.061, 9.443], [7.528, 3.451, 1.403], [2.521, 0.234, 7.93], [4.28, 0.348, 0.294], [0.113, 9.785, 8.686], [8.608, 7.323, 4.443], [10.283, 9.108, 6.088], [9.281, 1.102, 2.585], [5.027, 2.479, 1.453], [5.603, 3.789, 9.621], [10.632, 6.397, 3.148], [3.903, 8.417, 3.186], [1.464, 2.493, 7.085], [4.334, 3.53, 6.893], [7.85, 7.432, 7.321], [6.138, 2.629, 3.677], [1.79, 7.534, 5.388], [8.731, 2.21, 4.556], [0.973, 4.818, 5.493], [7.236, 3.607, 6.775], [6.112, 9.722, 7.499], [0.38, 2.282, 4.929], [6.992, 0.915, 5.858], [5.122, 4.802, 1.663], [3.24, 3.277, 4.242], [6.023, 5.727, 6.888], [0.814, 4.689, 8.655], [5.194, 7.038, 8.902], [4.005, 7.311, 0.727], [8.344, 9.283, 9.277], [6.922, 4.914, 3.408], [1.573, 9.484, 0.816], [8.061, 9.836, 3.964], [9.31, 9.98, 0.735], [7.411, 0.995, 9.838], [5.229, 1.208, 7.976], [3.595, 0.56, 2.845], [2.094, 3.515, 1.033]], "Si": [[7.383, 8.38, 4.045], [4.753, 0.871, 1.75], [9.446, 5.758, 10.503], [2.597, 7.316, 6.82], [0.537, 3.454, 6.153], [10.124, 2.231, 3.521], [5.71, 0.32, 6.672], [0.547, 6.218, 8.46], [6.22, 3.699, 2.327], [4.661, 7.975, 10.176]], "Sn": [[3.94, 3.758, 0.211], [0.13, 10.599, 1.752], [8.5, 2.128, 6.552], [9.489, 8.473, 7.866], [7.413, 0.931, 3.598], [3.347, 2.044, 7.751], [4.634, 5.073, 8.258], [10.632, 7.859, 4.555], [9.406, 0.342, 9.63], [5.884, 7.774, 7.002], [2.373, 1.591, 4.026]]}}, "structure_relaxed_by_dft": {"cubic_cell_side_angstrom": 10.718, "positions_angstrom": {"In": [[7.841, 8.501, 0.708], [2.326, 10.523, 9.939], [0.964, 4.803, 2.128], [3.642, 9.473, 4.79], [7.526, 3.093, 10.078], [2.243, 7.986, 2.005], [4.982, 6.656, 2.61], [8.26, 5.349, 7.262], [0.715, 0.044, 6.816], [8.699, 5.494, 2.821], [5.691, 4.076, 5.234], [0.757, 3.088, 10.017], [5.738, 10.524, 9.566], [2.784, 5.293, 4.723]], "O": [[10.327, 6.861, 9.641], [9.463, 0.687, 7.398], [10.07, 3.77, 3.006], [1.649, 7.388, 8.114], [6.864, 7.789, 2.567], [3.23, 5.847, 6.844], [10.149, 6.538, 7.179], [6.186, 0.164, 2.205], [1.915, 10.703, 5.078], [0.534, 9.079, 3.138], [3.802, 9.102, 9.402], [0.511, 0.931, 10.649], [9.737, 3.688, 6.706], [0.84, 1.502, 2.753], [5.992, 8.708, 10.636], [4.483, 0.428, 5.629], [6.105, 8.361, 5.057], [2.881, 2.332, 9.62], [10.367, 4.696, 0.447], [4.725, 5.771, 4.48], [9.481, 2.43, 9.471], [8.559, 6.529, 0.874], [2.501, 6.039, 2.714], [3.847, 8.344, 6.614], [3.286, 5.121, 9.683], [8.364, 5.049, 9.366], [7.541, 3.524, 1.378], [2.51, 0.216, 7.886], [4.261, 0.316, 0.309], [0.119, 9.743, 8.678], [8.559, 7.236, 4.489], [10.219, 9.091, 6.061], [9.253, 1.134, 2.535], [5.079, 2.434, 1.421], [5.579, 3.78, 9.583], [10.563, 6.414, 3.068], [3.896, 8.408, 3.149], [1.45, 2.501, 7.103], [4.299, 3.518, 6.862], [7.804, 7.421, 7.313], [6.158, 2.566, 3.649], [1.772, 7.527, 5.364], [8.76, 2.116, 4.577], [0.976, 4.839, 5.484], [7.173, 3.568, 6.757], [6.066, 9.686, 7.502], [0.43, 2.321, 4.917], [6.985, 0.855, 5.83], [5.081, 4.753, 1.687], [3.302, 3.293, 4.239], [6.004, 5.702, 6.85], [0.803, 4.679, 8.579], [5.168, 6.998, 8.871], [3.956, 7.247, 0.719], [8.285, 9.274, 9.243], [6.889, 4.86, 3.427], [1.569, 9.46, 0.817], [8.108, 9.753, 3.913], [9.285, 9.923, 0.741], [7.388, 0.991, 9.905], [5.25, 1.231, 7.981], [3.62, 0.569, 2.875], [2.082, 3.48, 1.039]], "Si": [[7.377, 8.32, 4.046], [4.768, 0.834, 1.754], [9.388, 5.745, 10.43], [2.588, 7.317, 6.79], [0.541, 3.477, 6.16], [10.116, 2.225, 3.518], [5.692, 0.329, 6.671], [0.531, 6.213, 8.387], [6.214, 3.66, 2.314], [4.616, 7.93, 10.14]], "Sn": [[3.925, 3.727, 0.219], [0.128, 10.568, 1.755], [8.458, 2.112, 6.557], [9.44, 8.457, 7.845], [7.43, 0.885, 3.587], [3.346, 2.014, 7.715], [4.612, 5.05, 8.231], [10.576, 7.816, 4.541], [9.368, 0.345, 9.613], [5.847, 7.743, 6.973], [2.394, 1.617, 4.045]]}}, "run_times": ["melt and quench on the learned potential PET-MAD-S 1.6 (with VASP's single points, to correct its pressure), 6 runs (98 to 101 atoms): 2,118 to 4,241 s each on 16 vCPUs (AMD EPYC, Intel Xeon).", "r²SCAN+rVV10 relaxation in VASP, 6 runs (98 to 101 atoms): 735 to 4,054 s each on 16 vCPUs (AMD EPYC, Intel Xeon).", "r²SCAN response to a field in VASP, 4 runs (98 to 101 atoms): 2,206 to 3,645 s each on 16 vCPUs (AMD EPYC).", "r²SCAN+rVV10 force constants in VASP, 4 runs (98 to 101 atoms): 795 to 1,147 s each on 16 vCPUs (AMD EPYC, Intel Xeon).", "r²SCAN+rVV10 elastic constants in VASP, 6 runs (98 to 101 atoms): 1,295 to 1,749 s each on 16 vCPUs (AMD EPYC, Intel Xeon).", "HSE06 levels in VASP, 4 runs (98 to 101 atoms): 165 to 350 s each on 16 vCPUs (AMD EPYC).", "r²SCAN optical spectrum in VASP, 4 runs (98 to 101 atoms): 1,320 to 1,460 s each on 16 vCPUs (AMD EPYC, Intel Xeon)."]}